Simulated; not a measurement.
{"formula": "Rh2O3", "space_group": "Pbcn", "property": "point defect", "of": {"defect": "interstitial Rh"}, "method": {"name": "r²SCAN supercell at one k-point, searched from several starting structures in PBEsol, relaxed in VASP, given its energies by single points in our DFT code, corrected for its size, and set against HSE06's band edges", "program": "VASP 6.6.1 for the supercells' structures, with our DFT code for their energies, our DFT code for the band edges and the permittivity, and pydefect 0.10.1 for the correction", "known_error": "This sort of defect wasn't checked systematically, but donors' levels deeper than 0.1 eV were 0.4 eV from measured ones on average, and anion vacancies' 0.6 eV; formation energies were 0.5 eV off for Schottky and Frenkel pairs, nearly all in halides, and a like calculation of neutral oxygen vacancies was 0.8 eV off. All those tests but the oxygen vacancies' had VASP's energies for the supercells, and not our DFT code's. The cells weren't relaxed again in our DFT code, which would usually change the energies only slightly. A capture's relaxation and emission peak are more sensitive to that."}, "notes": ["Charges from +4 to −1 were calculated, in a supercell of 80 atoms whose images lie 10.4 Å apart. There, at one mean-value k-point, away from Γ, VASP relaxed 28 defect structures with PBEsol, and then, with r²SCAN, the best at each charge that the defect held. A relaxation stops, often at its first step in the second functional, once it is predicted to gain under 4 meV more in the first or 8 meV in the second, and that gain is counted. One that runs out of steps may have up to 50 meV left. The size correction (after Kumagai and Oba) uses a static permittivity of 15.7 to 18.1 by axis.", "O₂ is taken as no richer than at 1000 K and 1 bar, and all else is at 0 K.", "The remaining notes are on the crystal's structure and ground state.", "The measured crystal that matches it was made under high pressure, and may be only metastable at normal pressure."], "caution": "Some of these results are doubtful; see the notes after them.", "structure": {"cell": {"a": 7.265, "b": 5.183, "c": 5.389}, "sites": [["Rh", "8d", 0.1063, 0.2497, 0.0308], ["O", "4c", 0, 0.5511, 0.25], ["O", "8d", 0.1512, 0.1062, 0.3872]], "relaxed_in": "r²SCAN", "starting_structure": "a measured one from the Crystallography Open Database"}, "values": {"host_band_gap_eV": 2.54, "stable_charges": null, "transition_levels": [{"charges": "+3/+1", "above_valence_band_eV": null, "below_conduction_band_eV": null}, {"charges": "+1/0", "above_valence_band_eV": 1.83, "below_conduction_band_eV": 0.71}], "formation_energy_with_fermi_level_at_valence_band_top_eV": {"+3": null, "+1": 4.65, "0": 6.49, "-1": 9.11}, "formation_energy_with_fermi_level_in_mid_gap_eV": 5.92, "growth_for_these_energies": {"favours_the_defect": "most", "chemical_potentials_from_elements_at_0_K_eV": {"Rh": 0.0}, "in_equilibrium_with": ["elemental Rh"]}, "opposite_growth": {"chemical_potentials_from_elements_at_0_K_eV": {"Rh": -0.34}, "in_equilibrium_with": ["solid RhO₂ from the Materials Project"], "adds_to_formation_energy_eV": 0.33}, "unpaired_electrons": {"+3": 0, "+1": 2, "0": 3}, "capture_of_a_carrier": {"charge_before": 0, "captures": "hole", "zero_phonon_line_eV": 1.83, "relaxation_energy_eV": 0.07, "mean_phonon_energy_meV": null, "huang_rhys_factor": null, "classical_barrier_to_nonradiative_capture_eV": null, "emission_peak_if_radiative_eV": 1.76, "emission_width_at_300_K_eV": 0.14}}, "ground_state": {"method": "r²SCAN", "program": "our DFT code", "energy_above_hull_meV_per_atom": 0, "magnetic_order": "none"}, "notes_on_the_results": {"notes": ["Aligned by the mean electrostatic potential, HSE06's valence-band top lies 1.01 eV below r²SCAN's, and its conduction-band bottom 0.59 eV above r²SCAN's, whose gap is 0.94 eV with the supercell's settings. Unless it is said below, a deep level stays put while those edges move, so its depth changes by that edge's shift.", "The formation energies and levels are from single points in our DFT code with r²SCAN, at the same k-point, on the structures that VASP relaxed: the perfect cell's and the defect's at charges of +4, +3, +2, +1, 0 and −1. The elements' energies are our DFT code's too, as the chemical potentials are. The structures, the spins, the orbitals that decide which states count and the relaxation that follows a capture are VASP's. So are r²SCAN's own gap and band edges above.", "No negative state was found to be stable in the gap (though the crossing (0/−1) lies only 0.08 eV inside the conduction band). It isn't clear whether one of its orbitals shifts with a band edge from r²SCAN to HSE06, which leaves its deepest level (between 0.89 and 1.25 eV from the nearer band edge) unsettled.", "At a charge of +3, it has 5 O at 1.95 to 2.34 Å and 1 Rh at 2.25 Å, and one Rh atom has moved 1.1 Å away from it. At a charge of +1, with two unpaired electrons and 57% of the atoms' spin on two Rh, it has 2 O at 1.84 to 1.95 Å, and one Rh atom has moved 1.0 Å away from it. At a charge of 0, with three unpaired electrons and 58% of the atoms' spin on two Rh, it has 2 O at 1.84 to 1.96 Å, and one Rh atom has moved 1.0 Å away from it.", "At a charge of −1 it or the atoms near it can rearrange, but the best such structure that was found seems to miss being stable by 0.08 eV (which isn't settled) where it comes nearest: it has 3 O at 1.91 to 2.13 Å and 1 Rh at 2.27 Å, and one Rh atom has moved 0.8 Å away from it.", "At a charge of 0 the defect can capture a hole from the valence-band top, which frees 1.83 eV. The atoms then move, by 0.9 amu^½ Å in mass-weighted distance, and give 0.07 eV to phonons, so the emission peaks at 1.76 eV. They relax too little within the cell for the phonons' energy to be told from noise, but by a classical estimate the band is 0.14 eV wide at half its height at 300 K. As it came, that energy is 45 meV, for a Huang–Rhys factor of 1.6, which is only for information. The two states' parabolas cross 10.8 eV up, which is the classical barrier to capture without light. Any error in HSE06's gap passes into these energies. This isn't the light of a transition within Rh's own d or f shells, which wasn't calculated. With so little relaxation the barrier can't be told from noise either. In our tests in GaN, this method's emission peaks were 0.15 to 0.9 eV too low.", "Where Rh has a partly filled d or f shell, its levels are less sure, since r²SCAN misplaces such a shell. Not every starting structure settled in the search for a distortion that traps an electron at a charge of +3, so a lower state at a charge of +2 may have been missed.", "This method gives each carrier all of its band edge's move from r²SCAN to HSE06, or none of it, though a carrier may really take a part. Carriers that several atoms near the defect share are given none, which may leave the calculated state too low at a charge of +4 and +3. Carriers in a wide orbital are given all of it, which raises the calculated state by 1.0 eV at a charge of +4 and 1.0 eV at +2, and may be too much. So the energy at a charge of +4, +3 or +2 turns on that, and isn't settled. That leaves the list of stable charges and the level (+3/+1) unsettled.", "These numbers aren't settled, and are only for information. The charges that came out stable are +3, +1 and 0. With the Fermi level at the valence-band top, the formation energy came out at 3.31 eV at a charge of +4, 2.87 eV at +3 and 4.42 eV at +2. Counted from the valence-band top, the runs put the level (+3/+1) at 0.89 eV.", "The size correction reaches 1.5 eV, so the energy at a charge of +3 is less sure. Each charge's spin was chosen at a k-point that splits degenerate levels, and in PBEsol unless another came close there, so a higher one may be the true one. Only its likeliest places were calculated, so a lower one may have been missed. Only the nearest neighbours are listed, so longer bonds may be left out. In such a compound of Rh, HSE06's gap may be too wide as well as too narrow, and the levels' depths err with it. The edges' error also passes into the formation energies of charged states, and of those with a shallow or localised carrier.", "The remaining notes are on the crystal's structure and ground state.", "In our tests on compounds of Rh, Ir, Pd, Pt or Au with oxygen or a halogen, so narrow a gap in r²SCAN was typically 45 to 65% narrower than HSE06's, which may itself be too wide."]}, "run_times": {"this_property": ["Our DFT code, r²SCAN single point (20 atoms, 54 k-points): 7 s on 4 vCPUs (AMD EPYC).", "Our DFT code, HSE06 single point with band energies (20 atoms, 90 k-points, bands at 4 k-points): 3.0 min on 16 vCPUs (AMD EPYC).", "Our DFT code, r²SCAN single point with band energies (20 atoms, 96 k-points, bands at 4 k-points): 13 s on 4 vCPUs (AMD EPYC).", "Our DFT code, r²SCAN DFPT Γ-point phonons, permittivity and Born charges with their ground state (20 atoms, 120 k-points, further k-points of its own for the field's response): 73 s on 16 vCPUs (AMD EPYC).", "pydefect, finite-size charge corrections, 31 runs: 1 to 4 s each on 4 vCPUs (AMD EPYC), summing to 70 s.", "Our DFT code, r²SCAN single point, 7 runs (1 k-point): from 27 s (81 atoms, charged cell) to 73 s (81 atoms, spin-polarised, charged cell) on 4 vCPUs (Intel Xeon), summing to 6.1 min.", "Its runs, timed or not, include those on the perfect crystal, and any on an element, but not those behind its hull of competing phases."]}}